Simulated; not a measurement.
{"guest": "In", "face": "Cu(111)", "about": "In in place of Cu, from the face inwards. That bears on whether it gathers at the face of a growing film of Cu, or is buried in it.", "method": "Plane-wave PAW DFT in VASP 6.6.1, with its usual datasets at 450 eV. rev-vdW-DF2 made the structures, from the proposals of the learned potential PET-MAD. RPBE, BEEF-vdW and r²SCAN+rVV10 are single points on those, with all lengths scaled to each one's own lattice. The face is an ideal one, in a small cell with no other defect, and energies are electronic unless they say otherwise. The slab is Cu54, 10.4 Å thick with its lowest 18 atoms held, in a cell of 0.51 nm² by 23.9 Å. Its k-mesh is 3×3 for structures and 7×7 for energies, which are extrapolated from a Gaussian smearing of 0.2 eV, and have a dipole correction. The slab's runs have no spin, and each state was tested for a magnet from one start in rev-vdW-DF2. Against rev-vdW-DF2's, lengths are +2.0% in RPBE, +1.6% in BEEF-vdW, -1.0% in r²SCAN+rVV10. The guest is counted from InH3 less 3/2 H2, in the gas, and the atom that it replaces from solid Cu.", "search": "One Cu atom was replaced in each of 3 of its planes. At each site, PET-MAD relaxed 32 starts up to 1.5 Å off the site, and DFT the lowest one or two that stayed within 2.4 Å of it and left the other atoms on theirs. Any structure in which whole planes of the film had slid was set aside, even if lower, since these values are for the unfaulted film. The guest may be lower between the atoms, on top of the face, or where a neighbour has filled the site, none of which is sought here, and nor is any barrier.", "known_errors": ["Our check against measurements, mostly quoted ones, had only lone atoms in pure metals, with no halogen and only two on a lattice site. It added the interstitials' zero-point energies. For the deepest H's energy against the enthalpy of solution in the bulk, in 14 cases (H), rev-vdW-DF2 was off by a mean 0.11 eV (24% of their mean size), and by 21% in the changes between them, which met our mark. The first figure is 42% in RPBE, 52% in BEEF-vdW and 23% in r²SCAN+rVV10. For the face's state against the deepest, beside the enthalpy of segregation, in 15 cases (C, S, Si and H), rev-vdW-DF2 was off by a mean 0.29 eV (23% of their mean size), and by 56% in the changes between them, which missed our mark. The first figure is 25% in RPBE, 25% in BEEF-vdW and 30% in r²SCAN+rVV10. Those on a lattice site were off by 0.70 eV (50%) and 0.75 eV (79%), against measurements that we had marked beforehand as weak.", "In random samples, the differences between a case's states and tops moved by a mean 0.01 eV (1% of their mean size) and at most 0.10 eV, in 174 cases, with two more k-points each way in rev-vdW-DF2. Lone atoms' formation energies then moved by a mean 0.01 eV (1% of their mean size) and at most 0.14 eV, in 171 cases. The Bader charges' grid wasn't tested.", "Our DFT code, a second code with its own datasets, differed on the energies between states and tops by a mean 0.02 eV (1% of their mean size) and at most 0.14 eV, in 122 cases, and in r²SCAN+rVV10 by a mean 0.02 eV (1% of their mean size) and at most 0.15 eV, in 122 cases. It didn't repeat the formation energies.", "On lattice sites, a larger slab moved those differences in rev-vdW-DF2 by a mean 0.11 eV (13% of their mean size) and at most 0.53 eV, in 18 cases, and the formation energies by a mean 0.09 eV (5% of their mean size) and at most 0.59 eV, in 20 cases.", "Between the atoms, a larger slab moved those differences in rev-vdW-DF2 by a mean 0.08 eV (4% of their mean size) and at most 0.37 eV, in 9 cases, and the formation energies by a mean 0.05 eV (4% of their mean size) and at most 0.20 eV, in 9 cases.", "With three times the starts, on the same potential, 1 of 119 states and 1 of 15 tops were new or over 0.05 eV lower."], "sites": [{"site_under_the_outermost_atoms_Å": 0.0, "the_guest_lies": "in the site", "formation_energy_eV": {"rev-vdW-DF2": -2.82, "RPBE": -2.31, "BEEF-vdW": -2.61, "r²SCAN+rVV10": -2.89, "range": "0.58 eV, 22% of their mean size", "signs": "agree"}, "energy_over_that_at_4.1_Å_eV": {"rev-vdW-DF2": -1.16, "RPBE": -1.03, "BEEF-vdW": -1.01, "r²SCAN+rVV10": -1.29, "range": "0.28 eV, 25% of their mean size", "signs": "agree"}, "in_rev-vdW-DF2": {"move_off_the_site_Å": 0.69, "height_over_the_clean_face's_outermost_atoms_Å": 0.69, "nearest_neighbours_Å": {"Cu": [2.67, 2.67, 2.67, 2.67, 2.67, 2.67, 3.11, 3.11, 3.11]}, "bader_charge_e": 0.32, "largest_move_of_a_film_atom_Å": 0.04, "it_and_its_neighbours_Å": "In 0.00 0.00 0.69; Cu 2.58 0.00 -0.01; Cu 1.29 2.24 -0.01; Cu 1.29 -2.24 -0.01; Cu -1.29 2.24 -0.01; Cu -1.29 -2.24 -0.01; Cu -2.58 0.00 -0.01; Cu 0.00 -1.46 -2.06; Cu -1.26 0.73 -2.06; Cu 1.27 0.73 -2.06"}}, {"site_under_the_outermost_atoms_Å": 2.1, "the_guest_lies": "in the site", "formation_energy_eV": {"rev-vdW-DF2": -1.63, "RPBE": -1.24, "BEEF-vdW": -1.55, "r²SCAN+rVV10": -1.56, "range": "0.39 eV, 26% of their mean size", "signs": "agree"}, "energy_over_that_at_4.1_Å_eV": {"rev-vdW-DF2": 0.03, "RPBE": 0.05, "BEEF-vdW": 0.05, "r²SCAN+rVV10": 0.05, "range": "0.02 eV, of values near zero", "signs": "too near zero to tell"}, "in_rev-vdW-DF2": {"move_off_the_site_Å": 0.09, "height_over_the_clean_face's_outermost_atoms_Å": -1.97, "nearest_neighbours_Å": {"Cu": [2.61, 2.61, 2.61, 2.61, 2.61, 2.61, 2.66, 2.66, 2.66, 2.68, 2.68, 2.68]}, "bader_charge_e": 0.4, "largest_move_of_a_film_atom_Å": 0.22, "it_and_its_neighbours_Å": "In 0.00 0.00 -1.97; Cu 1.31 -2.25 -2.01; Cu -1.31 -2.25 -2.01; Cu 1.30 2.26 -2.01; Cu -1.30 2.26 -2.01; Cu 2.61 0.00 -2.01; Cu -2.61 0.00 -2.01; Cu 1.31 -0.75 0.22; Cu -1.31 -0.75 0.22; Cu 0.00 1.51 0.22; Cu 1.30 0.75 -4.19; Cu -1.31 0.75 -4.19; Cu 0.00 -1.51 -4.19"}}, {"site_under_the_outermost_atoms_Å": 4.1, "the_guest_lies": "in the site", "formation_energy_eV": {"rev-vdW-DF2": -1.66, "RPBE": -1.28, "BEEF-vdW": -1.6, "r²SCAN+rVV10": -1.61, "range": "0.38 eV, 25% of their mean size", "signs": "agree"}, "in_rev-vdW-DF2": {"move_off_the_site_Å": 0.06, "height_over_the_clean_face's_outermost_atoms_Å": -4.08, "nearest_neighbours_Å": {"Cu": [2.61, 2.61, 2.61, 2.61, 2.61, 2.61, 2.65, 2.65, 2.65, 2.65, 2.65, 2.65]}, "bader_charge_e": 0.37, "largest_move_of_a_film_atom_Å": 0.16, "it_and_its_neighbours_Å": "In 0.00 0.00 -4.08; Cu -2.61 0.00 -4.10; Cu -1.31 -2.26 -4.10; Cu -1.30 2.26 -4.10; Cu 1.31 -2.26 -4.10; Cu 1.30 2.26 -4.10; Cu 2.61 0.00 -4.10; Cu -1.31 -0.76 -1.91; Cu 0.00 1.51 -1.91; Cu 1.31 -0.76 -1.91; Cu -1.31 0.75 -6.27; Cu 0.00 -1.51 -6.27; Cu 1.31 0.75 -6.27"}}], "run_times": ["rev-vdW-DF2 single points on a crystal at several volumes in VASP (1 atoms): 406 s on 16 vCPUs (AMD EPYC).", "RPBE single points on a crystal at several volumes in VASP (1 atoms): 24 s on 16 vCPUs (AMD EPYC).", "BEEF-vdW single points on a crystal at several volumes in VASP (1 atoms): 333 s on 16 vCPUs (AMD EPYC).", "r²SCAN+rVV10 single points on a crystal at several volumes in VASP (1 atoms): 81 s on 16 vCPUs (AMD EPYC).", "a search with the learned potential PET-MAD, 4 runs (54 atoms): 42 to 64 s each on 16 vCPUs (AMD EPYC, Intel Xeon).", "rev-vdW-DF2 relaxation of a slab in VASP, with the learned potential PET-MAD choosing the steps, 5 runs (54 atoms): 431 to 772 s each on 16 vCPUs (AMD EPYC, Intel Xeon).", "rev-vdW-DF2 single point on a slab in VASP, with Bader's charges by critic2, 4 runs (54 atoms): 702 to 1,263 s each on 16 vCPUs (AMD EPYC, Intel Xeon).", "RPBE, BEEF-vdW and r²SCAN+rVV10 single points on a slab in VASP, 4 runs (54 atoms): 4,401 to 7,002 s each on 16 vCPUs (AMD EPYC).", "rev-vdW-DF2 test for spin in VASP, 4 runs (54 atoms): 940 to 1,106 s each on 16 vCPUs (AMD EPYC, Intel Xeon).", "rev-vdW-DF2 relaxation of a molecule, and its single points in four functionals, in VASP, 2 runs (2 to 4 atoms): 132 to 344 s each on 16 vCPUs (AMD EPYC)."]}